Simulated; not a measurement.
{"formula": "Rb2CdO2", "space_group": "Pbcn", "property": "band gap under pressure", "method": {"name": "r²SCAN, from cells of slightly less and more volume with the shape and atoms relaxed, at 0 K", "program": "dft", "known_error": "In our tests of r²SCAN on nine mostly stiff crystals without moments, the gap's dE/d ln V was on average 1.0 eV from the measured one and its dE/dP 7 meV per GPa, though a soft crystal's error per GPa can be many times that."}, "notes": ["The remaining notes are on the crystal's structure and ground state.", "The gap of an oxide of Zn, Cd, In or tetravalent Sn in r²SCAN is often half the real one."], "caution": "The crystal's structure or ground state is in some doubt; see the notes after the results.", "values": {"gap_slope_with_pressure_meV_per_GPa": 64.2, "gap_slope_with_log_volume_eV": -2.73, "least_direct_gap_slope_with_log_volume_eV": -2.26, "hydrostatic_bulk_modulus_GPa": 42.5}, "structure": {"cell": {"a": 10.598, "b": 6.373, "c": 6.272}, "sites": [["Rb", "8d", 0.1556, 0.1103, 0.0991], ["Cd", "4c", 0, 0.5356, 0.25], ["O", "8d", 0.0959, 0.3112, 0.4825]], "relaxed_in": "r²SCAN", "starting_structure": "a calculated one from the Materials Project"}, "ground_state": {"method": "r²SCAN", "program": "dft", "energy_above_hull_meV_per_atom": 0, "band_gap_eV": 1.83, "magnetic_order": "none"}, "notes_on_the_results": {"notes": ["With 2% less and more volume (steps of 0.02 in ln V), and the shape and atoms relaxed, the pressure changes by +0.89 and −0.81 GPa, which is a bulk modulus of 42.5 GPa. Each 1% of volume changes a by 0.41%, b by 0.42% and c by 0.18%.", "The r²SCAN gap changes by +55 meV when squeezed and by −54 meV when stretched, so dE/d ln V is −2.73 eV and dE/dP is 64.2 meV per GPa.", "The least direct gap changes by +42 meV when squeezed and by −48 meV when stretched, so its dE/d ln V is −2.26 eV and its dE/dP is 53.1 meV per GPa.", "The remaining notes are on the crystal's structure and ground state.", "Learned potentials relaxed some other structures of this formula and put them higher, and DFT didn't calculate them, so one may still be lower."]}, "run_times": {"this_property": ["r²SCAN relaxation in a fixed cell, 6 runs (20 atoms, 90 k-points): from 8 s (1 step) to 22 s (5 steps) on 16 vCPUs (AMD EPYC), summing to 99 s.", "r²SCAN single point with band energies, 3 runs (20 atoms, 24 k-points, bands at 29 k-points): 8 to 10 s each on 16 vCPUs (AMD EPYC), summing to 27 s.", "Together these used 34 vCPU-minutes."]}}